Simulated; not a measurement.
{"formula": "Sr5InGe2", "space_group": "I4/mcm", "property": "relaxed structure and formation energy", "method": {"name": "r²SCAN", "program": "dft", "known_error": "On alloys and other crystals with few anions or none in our tests, it missed measured formation enthalpies by 0.05 eV per atom and volumes by 1.5% on average. Its competing phases and elements may have used any of our builds. Put on one zero, their energies agreed within 0.13 meV per atom in nine of ten, but about one magnetic run in fifty ended in another state."}, "notes": ["A learned potential took the relaxation's first steps, and DFT finished it. No distortion of lower symmetry was looked for, except any that an order of spins or orbitals brings, so the crystal may be unstable against one.", "The hull is built from a list of measured and predicted phases of these elements, in the same method. Most of those were relaxed by a learned potential and then loosely by DFT, which in a few left the potential's cell as it was.", "A label such as Sr1 counts that element's sites, in the structure's order.", "The formation energy is relative to fcc Sr (ferromagnetic in r²SCAN, unlike the real metal; the moments lower that metal by about 8 meV per Sr atom), tetragonal In and diamond Ge.", "Our list of phases has no other structure of this formula, so none was compared."], "caution": "Some of these results are doubtful; see the notes after them.", "structure": {"cell": {"a": 8.318, "c": 16.331}, "sites": [["Sr", "4c", 0, 0, 0], ["Sr", "16l", 0.1755, 0.6755, 0.1346], ["In", "4a", 0, 0, 0.25], ["Ge", "8h", 0.3881, 0.8881, 0]], "relaxed_in": "r²SCAN", "before_relaxation": {"source": "a calculated one from the Alexandria database", "space_group": "I4/mcm", "cell": {"a": 8.348, "c": 16.336}, "sites": [["Sr", "4c", 0, 0, 0], ["Sr", "16l", 0.1757, 0.6757, 0.1365], ["In", "4a", 0, 0, 0.25], ["Ge", "8h", 0.3879, 0.8879, 0]]}}, "values": {"formation_energy_eV_per_atom": -0.61, "energy_above_hull_meV_per_atom": 18, "cohesive_energy_eV_per_atom": 3.0, "band_gap_eV": 0.0, "states_at_fermi_level_per_eV_per_atom": 0.29, "unenhanced_sommerfeld_coefficient_mJ_per_K2_per_mol_of_atoms": 0.69, "density_g_per_cm3": 4.1, "volume_Å3_per_atom": 35.31, "magnetic_order": "antiferromagnetic", "kind_of_order_is_decided_in_this_method": true, "net_moment_μB_per_formula_unit": 0.0, "dimensions_of_bonding": 3, "is_polar": false, "nearest_neighbours_Å": {"Ge–Ge": 2.63, "Sr–Ge": 3.29, "Sr–In": 3.6}, "neighbours": {"Sr1": "4 Ge at 3.36 Å, 8 Sr at 3.77 Å and 2 In at 4.08 Å", "Sr2": "3 Ge (2 at 3.29 and 1 at 3.33 Å), 2 In at 3.60 Å and 4 Sr (2 at 3.77, 1 at 4.13 and 1 at 4.16 Å)", "In": "10 Sr (8 at 3.60 and 2 at 4.08 Å)", "Ge": "1 Ge at 2.63 Å and 8 Sr (4 at 3.29, 2 at 3.33 and 2 at 3.36 Å)"}, "lowest_mixture_of_other_formulas": [{"formula": "Sr2Ge", "space_group": "Pnma", "share_of_atoms": 0.75, "formation_energy_eV_per_atom": -0.649, "structure_is_from": "the Materials Project"}, {"formula": "SrIn", "space_group": "Fdd2", "share_of_atoms": 0.25, "formation_energy_eV_per_atom": -0.564, "structure_is_from": "the Materials Project"}], "energy_above_that_mixture_meV_per_atom": 18}, "notes_on_the_results": {"notes": ["The states at the Fermi level are averaged over about 0.1 eV. Its bands overlap so little that this average may be what gives it most of them, so they and the Sommerfeld coefficient are only rough.", "The relaxed crystal is itself among the listed phases, one from Alexandria.", "DFT often gives a metal weak moments that the real one lacks, so this one's may not be real.", "Any gap is under 0.05 eV, as the valence and conduction bands touch or nearly do."]}, "run_times": {"relaxation_and_ground_state": ["The learned potential PET-MAD, first guess at the structure, which DFT may not use (16 atoms): 18 s on 4 vCPUs (AMD EPYC).", "r²SCAN single point, 3 runs (16 atoms): from 14 s (75 k-points, light settings) to 28 s (16 k-points, spin-polarised) on 4 vCPUs (AMD EPYC), summing to 69 s.", "r²SCAN single point, 9 runs (spin-polarised, light settings): from 9 s (16 atoms, 75 k-points) to 86 s (32 atoms, 64 k-points) on 16 vCPUs (AMD EPYC), summing to 5.0 min.", "r²SCAN relaxation, 3 runs (spin-polarised): from 19 s (16 atoms, 75 k-points, 5 steps) to 44 s (32 atoms, 72 k-points, 4 steps) on 16 vCPUs (AMD EPYC), summing to 84 s.", "r²SCAN single point (16 atoms, 75 k-points, spin-polarised, light settings): 46 s on 16 vCPUs (AMD EPYC).", "r²SCAN single point with band energies, 2 runs (32 atoms, 72 k-points, spin-polarised): 82 s (bands at 22 k-points) and 1.7 min (bands at 43 k-points) on 16 vCPUs (AMD EPYC).", "Together these used 2.8 vCPU-hours."]}}